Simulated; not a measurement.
{"material": "amorphous Zr₀.₇Lu₀.₃O₁.₈₅ on GaN", "family": "amorphous insulators on GaN and silicon carbide", "design": {"channel": "GaN", "host": "Zr", "guest": "Lu", "share": 0.3, "nitrogen": 0}, "what": "one periodic stack of amorphous Zr₀.₇Lu₀.₃O₁.₈₅ and GaN(0001), with two interfaces", "formula": "Ga120Lu12Zr28H18N120O83", "method": "Quenched from the melt with the learned potential PET-MAD, and partly relaxed in r²SCAN with the channel's inner planes held. The barriers use this stack's line-up, HSE06 edges for the channel, and dielectric-dependent PBE0 edges for the vibrating glass. The channel is two mirrored halves, whose backs are capped with hydrogen and face each other across a gap.", "check_against_measurements": {"summary": "Barriers for holes were compared with 18 photoemission values from three groups, mostly of simple oxides on GaN. A change of insulator within one group's values was 0.63 eV off, against 1.03 eV for predicting no change, but among the metal oxides alone it was hardly better than predicting no change. Barriers for electrons failed the same check (1.6 eV off, no better than no change), and oxynitrides, the interface's own dipole and the other properties are unchecked.", "properties": {"barrier for holes": {"bar": "missed, with an error in a change of 0.63 eV, where 0.5 was allowed and predicting no change gives 1.03", "least_change_taken_as_resolved": "0.65 eV"}}, "failed": {"barrier for electrons": "an error in a change of 1.63 eV, against a bar of 0.50 and 1.60 for predicting no change"}}, "known_limit": "Against 12 measured cases on GaN and SiC, ten of this method's conduction edges were within about 0.8 eV, as often high as low. MgO's was about 3 eV too low, and that of an oxide of Al and Ti 1.5 eV too high. So a change in the barrier for electrons between insulators was no better than predicting none.", "caveats": ["By our own rule, a cell is partly crystallised if its cations' strongest Bragg peak is over half a perfect crystal's. Glassy ones have 0.15 to 0.4 of it, and some lie between.", "The hybrid's gaps of these glasses can miss those of real films by about 2 eV either way. Silica's is 9.9 eV against a measured 8.9 (Afanas'ev and Stesmans, 2000), and MgO's barriers on GaN are 2.3 eV for holes and 0.1 for electrons, against a measured 1.2 and 2.8 (Supardan and colleagues, 2019)."], "against_photoemission": "This very pair wasn't compared. In the check's ZrO₂ on GaN, the insulator's conduction edge over the channel's valence edge is 0.32 eV below one group's measured value, and the barrier for holes is 0.75 eV above one group's measured value. This design may miss by another amount.", "quench_ps": 13.8, "partly_crystallised": false, "strongest_bragg_peak_of_the_cations": 0.368, "barriers_ev": {"electrons": 1.281, "holes": 1.212}, "r2scan_gap_at_one_k_point_ev": 2.43, "largest_force_left_ev_angstrom": 0.081, "structure_from_learned_potential": {"lattice_angstrom": [[9.567, 5.524, 0.0], [-9.567, 5.524, 0.0], [0.0, 0.0, 46.708]], "sites_fractional": [["Ga", 0.9994, 0.499, 0.6009], ["Ga", 0.1632, 0.8329, 0.6006], ["Ga", 0.9987, 0.0028, 0.5983], ["Ga", 0.1631, 0.3327, 0.6012], ["Ga", 0.3319, 0.6626, 0.602], ["Ga", 0.3312, 0.1664, 0.6019], ["Ga", 0.4966, 0.4954, 0.5995], ["Ga", 0.6631, 0.828, 0.6029], ["Ga", 0.4952, 0.9975, 0.6016], ["Ga", 0.6677, 0.3351, 0.6008], ["Ga", 0.8311, 0.6649, 0.6], ["Ga", 0.8281, 0.1642, 0.5992], ["N", 0.1664, 0.6665, 0.5879], ["N", 0.3308, 0.9992, 0.5872], ["N", 0.1679, 0.1697, 0.5869], ["N", 0.3292, 0.4967, 0.5866], ["N", 0.4976, 0.8317, 0.5885], ["N", 0.4991, 0.3291, 0.5872], ["N", 0.6648, 0.6642, 0.5869], ["N", 0.8267, 0.9957, 0.5869], ["N", 0.6611, 0.1644, 0.5873], ["N", 0.8342, 0.4999, 0.5867], ["N", 0.9974, 0.8335, 0.5866], ["N", 0.9962, 0.3318, 0.5868], ["Ga", 0.167, 0.6667, 0.5456], ["Ga", 0.3333, 0.0002, 0.5455], ["Ga", 0.1678, 0.1679, 0.5451], ["Ga", 0.3325, 0.4996, 0.5452], ["Ga", 0.4999, 0.8331, 0.546], ["Ga", 0.4998, 0.3324, 0.5453], ["Ga", 0.6666, 0.6669, 0.5453], ["Ga", 0.8316, 0.9987, 0.5451], ["Ga", 0.6654, 0.1663, 0.5453], ["Ga", 0.8336, 0.4999, 0.545], ["Ga", 0.9998, 0.833, 0.5449], ["Ga", 0.9999, 0.3334, 0.5451], ["N", 0.0, 0.5, 0.5314], ["N", 0.1667, 0.8333, 0.5314], ["N", 0.0, 0.0, 0.5314], ["N", 0.1667, 0.3333, 0.5314], ["N", 0.3333, 0.6667, 0.5314], ["N", 0.3333, 0.1667, 0.5314], ["N", 0.5, 0.5, 0.5314], ["N", 0.6667, 0.8333, 0.5314], ["N", 0.5, 0.0, 0.5314], ["N", 0.6667, 0.3333, 0.5314], ["N", 0.8333, 0.6667, 0.5314], ["N", 0.8333, 0.1667, 0.5314], ["Ga", 0.0, 0.5, 0.4895], ["Ga", 0.1667, 0.8333, 0.4895], ["Ga", 0.0, 0.0, 0.4895], ["Ga", 0.1667, 0.3333, 0.4895], ["Ga", 0.3333, 0.6667, 0.4895], ["Ga", 0.3333, 0.1667, 0.4895], ["Ga", 0.5, 0.5, 0.4895], ["Ga", 0.6667, 0.8333, 0.4895], ["Ga", 0.5, 0.0, 0.4895], ["Ga", 0.6667, 0.3333, 0.4895], ["Ga", 0.8333, 0.6667, 0.4895], ["Ga", 0.8333, 0.1667, 0.4895], ["N", 0.1667, 0.6667, 0.4758], ["N", 0.3333, 1.0, 0.4758], ["N", 0.1667, 0.1667, 0.4758], ["N", 0.3333, 0.5, 0.4758], ["N", 0.5, 0.8333, 0.4758], ["N", 0.5, 0.3333, 0.4758], ["N", 0.6667, 0.6667, 0.4758], ["N", 0.8333, 1.0, 0.4758], ["N", 0.6667, 0.1667, 0.4758], ["N", 0.8333, 0.5, 0.4758], ["N", 0.0, 0.8333, 0.4758], ["N", 1.0, 0.3333, 0.4758], ["Ga", 0.1667, 0.6667, 0.4339], ["Ga", 0.3333, 1.0, 0.4339], ["Ga", 0.1667, 0.1667, 0.4339], ["Ga", 0.3333, 0.5, 0.4339], ["Ga", 0.5, 0.8333, 0.4339], ["Ga", 0.5, 0.3333, 0.4339], ["Ga", 0.6667, 0.6667, 0.4339], ["Ga", 0.8333, 1.0, 0.4339], ["Ga", 0.6667, 0.1667, 0.4339], ["Ga", 0.8333, 0.5, 0.4339], ["Ga", 0.0, 0.8333, 0.4339], ["Ga", 1.0, 0.3333, 0.4339], ["N", 0.0, 0.5, 0.4202], ["N", 0.1667, 0.8333, 0.4202], ["N", 0.0, 0.0, 0.4202], ["N", 0.1667, 0.3333, 0.4202], ["N", 0.3333, 0.6667, 0.4202], ["N", 0.3333, 0.1667, 0.4202], ["N", 0.5, 0.5, 0.4202], ["N", 0.6667, 0.8333, 0.4202], ["N", 0.5, 0.0, 0.4202], ["N", 0.6667, 0.3333, 0.4202], ["N", 0.8333, 0.6667, 0.4202], ["N", 0.8333, 0.1667, 0.4202], ["Ga", 0.0, 0.5, 0.3783], ["Ga", 0.1667, 0.8333, 0.3783], ["Ga", 0.0, 0.0, 0.3783], ["Ga", 0.1667, 0.3333, 0.3783], ["Ga", 0.3333, 0.6667, 0.3783], ["Ga", 0.3333, 0.1667, 0.3783], ["Ga", 0.5, 0.5, 0.3783], ["Ga", 0.6667, 0.8333, 0.3783], ["Ga", 0.5, 0.0, 0.3783], ["Ga", 0.6667, 0.3333, 0.3783], ["Ga", 0.8333, 0.6667, 0.3783], ["Ga", 0.8333, 0.1667, 0.3783], ["N", 0.1667, 0.6667, 0.3646], ["N", 0.3333, 1.0, 0.3646], ["N", 0.1667, 0.1667, 0.3646], ["N", 0.3333, 0.5, 0.3646], ["N", 0.5, 0.8333, 0.3646], ["N", 0.5, 0.3333, 0.3646], ["N", 0.6667, 0.6667, 0.3646], ["N", 0.8333, 1.0, 0.3646], ["N", 0.6667, 0.1667, 0.3646], ["N", 0.8333, 0.5, 0.3646], ["N", 0.0, 0.8333, 0.3646], ["N", 1.0, 0.3333, 0.3646], ["H", 0.3333, 1.0, 0.3427], ["H", 0.1667, 0.1667, 0.3427], ["H", 0.3333, 0.5, 0.3427], ["H", 0.5, 0.8333, 0.3427], ["H", 0.6667, 0.6667, 0.3427], ["H", 0.6667, 0.1667, 0.3427], ["H", 0.8333, 0.5, 0.3427], ["H", 0.0, 0.8333, 0.3427], ["H", 1.0, 0.3333, 0.3427], ["Ga", 0.0021, 0.5028, 0.9998], ["Ga", 0.1705, 0.8339, 0.9998], ["Ga", 0.9996, 0.0, 0.9986], ["Ga", 0.1669, 0.3332, 0.0003], ["Ga", 0.3372, 0.6701, 0.0022], ["Ga", 0.3353, 0.1715, 0.9986], ["Ga", 0.5031, 0.5037, 0.9998], ["Ga", 0.6704, 0.8356, 0.0017], ["Ga", 0.5043, 0.0044, 0.9998], ["Ga", 0.6744, 0.3388, 0.9982], ["Ga", 0.8372, 0.6707, 0.001], ["Ga", 0.8345, 0.1664, 0.0004], ["N", 0.1681, 0.6675, 0.0144], ["N", 0.337, 0.0052, 0.0129], ["N", 0.1671, 0.1659, 0.0131], ["N", 0.334, 0.4999, 0.0139], ["N", 0.5043, 0.8385, 0.0143], ["N", 0.5047, 0.3354, 0.0123], ["N", 0.6686, 0.6674, 0.0142], ["N", 0.8367, 0.0021, 0.0144], ["N", 0.6696, 0.1709, 0.0133], ["N", 0.8367, 0.5037, 0.0138], ["N", 0.0048, 0.8374, 0.0133], ["N", 0.0013, 0.3355, 0.0133], ["Ga", 0.1664, 0.6667, 0.0558], ["Ga", 0.334, 0.001, 0.0551], ["Ga", 0.1667, 0.166, 0.0552], ["Ga", 0.3334, 0.4996, 0.0557], ["Ga", 0.5008, 0.8346, 0.0559], ["Ga", 0.5009, 0.3332, 0.0548], ["Ga", 0.6667, 0.6663, 0.0558], ["Ga", 0.8343, 0.0006, 0.0558], ["Ga", 0.6671, 0.1675, 0.0552], ["Ga", 0.8336, 0.5001, 0.0555], ["Ga", 0.001, 0.8344, 0.0553], ["Ga", 0.0003, 0.3339, 0.0554], ["N", 0.0, 0.5, 0.0693], ["N", 0.1667, 0.8333, 0.0693], ["N", 0.0, 0.0, 0.0693], ["N", 0.1667, 0.3333, 0.0693], ["N", 0.3333, 0.6667, 0.0693], ["N", 0.3333, 0.1667, 0.0693], ["N", 0.5, 0.5, 0.0693], ["N", 0.6667, 0.8333, 0.0693], ["N", 0.5, 0.0, 0.0693], ["N", 0.6667, 0.3333, 0.0693], ["N", 0.8333, 0.6667, 0.0693], ["N", 0.8333, 0.1667, 0.0693], ["Ga", 0.0, 0.5, 0.1112], ["Ga", 0.1667, 0.8333, 0.1112], ["Ga", 0.0, 0.0, 0.1112], ["Ga", 0.1667, 0.3333, 0.1112], ["Ga", 0.3333, 0.6667, 0.1112], ["Ga", 0.3333, 0.1667, 0.1112], ["Ga", 0.5, 0.5, 0.1112], ["Ga", 0.6667, 0.8333, 0.1112], ["Ga", 0.5, 0.0, 0.1112], ["Ga", 0.6667, 0.3333, 0.1112], ["Ga", 0.8333, 0.6667, 0.1112], ["Ga", 0.8333, 0.1667, 0.1112], ["N", 0.1667, 0.6667, 0.1249], ["N", 0.3333, 1.0, 0.1249], ["N", 0.1667, 0.1667, 0.1249], ["N", 0.3333, 0.5, 0.1249], ["N", 0.5, 0.8333, 0.1249], ["N", 0.5, 0.3333, 0.1249], ["N", 0.6667, 0.6667, 0.1249], ["N", 0.8333, 1.0, 0.1249], ["N", 0.6667, 0.1667, 0.1249], ["N", 0.8333, 0.5, 0.1249], ["N", 0.0, 0.8333, 0.1249], ["N", 1.0, 0.3333, 0.1249], ["Ga", 0.1667, 0.6667, 0.1668], ["Ga", 0.3333, 1.0, 0.1668], ["Ga", 0.1667, 0.1667, 0.1668], ["Ga", 0.3333, 0.5, 0.1668], ["Ga", 0.5, 0.8333, 0.1668], ["Ga", 0.5, 0.3333, 0.1668], ["Ga", 0.6667, 0.6667, 0.1668], ["Ga", 0.8333, 1.0, 0.1668], ["Ga", 0.6667, 0.1667, 0.1668], ["Ga", 0.8333, 0.5, 0.1668], ["Ga", 0.0, 0.8333, 0.1668], ["Ga", 1.0, 0.3333, 0.1668], ["N", 0.0, 0.5, 0.1805], ["N", 0.1667, 0.8333, 0.1805], ["N", 0.0, 0.0, 0.1805], ["N", 0.1667, 0.3333, 0.1805], ["N", 0.3333, 0.6667, 0.1805], ["N", 0.3333, 0.1667, 0.1805], ["N", 0.5, 0.5, 0.1805], ["N", 0.6667, 0.8333, 0.1805], ["N", 0.5, 0.0, 0.1805], ["N", 0.6667, 0.3333, 0.1805], ["N", 0.8333, 0.6667, 0.1805], ["N", 0.8333, 0.1667, 0.1805], ["Ga", 0.0, 0.5, 0.2224], ["Ga", 0.1667, 0.8333, 0.2224], ["Ga", 0.0, 0.0, 0.2224], ["Ga", 0.1667, 0.3333, 0.2224], ["Ga", 0.3333, 0.6667, 0.2224], ["Ga", 0.3333, 0.1667, 0.2224], ["Ga", 0.5, 0.5, 0.2224], ["Ga", 0.6667, 0.8333, 0.2224], ["Ga", 0.5, 0.0, 0.2224], ["Ga", 0.6667, 0.3333, 0.2224], ["Ga", 0.8333, 0.6667, 0.2224], ["Ga", 0.8333, 0.1667, 0.2224], ["N", 0.1667, 0.6667, 0.2361], ["N", 0.3333, 1.0, 0.2361], ["N", 0.1667, 0.1667, 0.2361], ["N", 0.3333, 0.5, 0.2361], ["N", 0.5, 0.8333, 0.2361], ["N", 0.5, 0.3333, 0.2361], ["N", 0.6667, 0.6667, 0.2361], ["N", 0.8333, 1.0, 0.2361], ["N", 0.6667, 0.1667, 0.2361], ["N", 0.8333, 0.5, 0.2361], ["N", 0.0, 0.8333, 0.2361], ["N", 1.0, 0.3333, 0.2361], ["H", 0.3333, 1.0, 0.258], ["H", 0.1667, 0.1667, 0.258], ["H", 0.3333, 0.5, 0.258], ["H", 0.5, 0.8333, 0.258], ["H", 0.6667, 0.6667, 0.258], ["H", 0.6667, 0.1667, 0.258], ["H", 0.8333, 0.5, 0.258], ["H", 0.0, 0.8333, 0.258], ["H", 1.0, 0.3333, 0.258], ["Lu", 0.5182, 0.8443, 0.9358], ["Lu", 0.4753, 0.0667, 0.8309], ["O", 0.3331, 0.3082, 0.7235], ["O", 0.4359, 0.9397, 0.7874], ["O", 0.9017, 0.9885, 0.9049], ["O", 0.6337, 0.7519, 0.7057], ["O", 0.9934, 0.3766, 0.8089], ["O", 0.1968, 0.8889, 0.755], ["O", 0.5129, 0.1581, 0.9151], ["O", 0.6314, 0.7808, 0.9086], ["Zr", 0.4513, 0.7546, 0.8339], ["Zr", 0.3397, 0.3676, 0.9353], ["O", 0.0749, 0.4816, 0.8678], ["O", 0.1602, 0.3094, 0.9604], ["O", 0.3054, 0.787, 0.7187], ["O", 0.0349, 0.5345, 0.6968], ["O", 0.2892, 0.0548, 0.8051], ["O", 0.3483, 0.687, 0.9631], ["O", 0.8289, 0.3839, 0.7547], ["Zr", 0.9568, 0.1442, 0.6635], ["O", 0.4688, 0.2041, 0.7539], ["Lu", 0.6052, 0.627, 0.8821], ["O", 0.9408, 0.9565, 0.8058], ["O", 0.5634, 0.7261, 0.806], ["O", 0.6126, 0.511, 0.691], ["O", 0.4832, 0.4798, 0.6381], ["Zr", 0.132, 0.2564, 0.7345], ["O", 0.0726, 0.2984, 0.6936], ["O", 0.3044, 0.8513, 0.8408], ["Zr", 0.3282, 0.0065, 0.9377], ["Zr", 0.8567, 0.5438, 0.9324], ["O", 0.3265, 0.63, 0.6412], ["O", 0.7024, 0.3502, 0.6403], ["O", 0.1574, 0.9034, 0.6945], ["O", 0.8364, 0.1612, 0.9609], ["O", 0.8443, 0.6822, 0.9612], ["Lu", 0.0016, 0.178, 0.8146], ["O", 0.5793, 0.949, 0.849], ["O", 0.1578, 0.8501, 0.6401], ["Zr", 0.7511, 0.9937, 0.8753], ["O", 0.4495, 0.3793, 0.8022], ["O", 0.1747, 0.2963, 0.7811], ["O", 0.0083, 0.5048, 0.6416], ["O", 0.2083, 0.9698, 0.9043], ["Zr", 0.3213, 0.2062, 0.7802], ["O", 0.7523, 0.3573, 0.6963], ["O", 0.485, 0.4924, 0.9607], ["Zr", 0.5164, 0.3293, 0.7165], ["O", 0.7591, 0.3802, 0.9029], ["O", 0.2726, 0.6509, 0.8102], ["O", 0.9035, 0.2448, 0.9099], ["Zr", 0.9965, 0.1646, 0.9329], ["O", 0.0317, 0.7812, 0.8008], ["O", 0.58, 0.933, 0.7339], ["O", 0.9277, 0.6952, 0.7475], ["O", 0.113, 0.6304, 0.7694], ["Zr", 0.7709, 0.9767, 0.7216], ["Lu", 0.4259, 0.9942, 0.7422], ["Lu", 0.9834, 0.855, 0.6637], ["O", 0.9144, 0.979, 0.6909], ["O", 0.0117, 0.5226, 0.96], ["Lu", 0.6583, 0.1722, 0.6664], ["O", 0.7454, 0.8078, 0.8555], ["O", 0.7827, 0.6532, 0.9082], ["O", 0.8887, 0.5483, 0.8338], ["Zr", 0.1696, 0.4929, 0.6672], ["O", 0.7204, 0.3581, 0.9591], ["O", 0.3281, 0.1753, 0.9576], ["Zr", 0.2324, 0.8132, 0.7966], ["O", 0.1258, 0.3252, 0.6408], ["O", 0.1307, 0.0857, 0.754], ["O", 0.3481, 0.5644, 0.692], ["O", 0.1737, 0.2311, 0.9051], ["O", 0.1073, 0.4243, 0.7414], ["O", 0.8482, 0.6627, 0.6397], ["Zr", 0.5223, 0.6249, 0.6647], ["Lu", 0.2184, 0.4163, 0.874], ["O", 0.4837, 0.0071, 0.6423], ["Zr", 0.1908, 0.6215, 0.9348], ["Lu", 0.1727, 0.0877, 0.8716], ["Zr", 0.7504, 0.6644, 0.7214], ["O", 0.6445, 0.7936, 0.6418], ["O", 0.5159, 0.017, 0.9594], ["Zr", 0.1793, 0.4914, 0.7821], ["O", 0.3207, 0.1491, 0.6416], ["O", 0.9032, 0.6794, 0.694], ["Lu", 0.1674, 0.7902, 0.8792], ["O", 0.4709, 0.1325, 0.6965], ["O", 0.4152, 0.6008, 0.8611], ["Zr", 0.7205, 0.2048, 0.931], ["O", 0.1572, 0.2394, 0.8448], ["O", 0.9708, 0.9912, 0.9588], ["O", 0.65, 0.0234, 0.9077], ["O", 0.6741, 0.8301, 0.9623], ["Zr", 0.8842, 0.7812, 0.8308], ["O", 0.324, 0.804, 0.9127], ["O", 0.9139, 0.1557, 0.7425], ["Zr", 0.1033, 0.7341, 0.7213], ["Zr", 0.3196, 0.0044, 0.6638], ["Zr", 0.854, 0.5118, 0.6652], ["Zr", 0.5557, 0.2849, 0.883], ["Zr", 0.895, 0.3821, 0.848], ["O", 0.2712, 0.5041, 0.9175], ["Zr", 0.9016, 0.3363, 0.7227], ["O", 0.4732, 0.408, 0.8969], ["O", 0.6613, 0.2596, 0.849], ["O", 0.7928, 0.1384, 0.6943], ["Zr", 0.0021, 0.893, 0.7683], ["O", 0.8139, 0.1557, 0.6389], ["O", 0.8657, 0.1593, 0.8495], ["Lu", 0.8941, 0.5507, 0.7855], ["O", 0.0387, 0.6392, 0.9106], ["O", 0.0442, 0.8689, 0.8581], ["O", 0.3845, 0.5698, 0.7636], ["O", 0.9976, 0.0204, 0.6376], ["Lu", 0.4347, 0.7028, 0.7276], ["O", 0.3846, 0.1466, 0.8612], ["O", 0.6176, 0.5072, 0.7469], ["O", 0.1983, 0.8387, 0.961], ["Zr", 0.5546, 0.5649, 0.7857], ["O", 0.756, 0.6366, 0.7988], ["O", 0.821, 0.8514, 0.7466], ["Zr", 0.8095, 0.8196, 0.9345]]}, "structure_after_r2scan": {"lattice_angstrom": [[9.567, 5.524, 0.0], [-9.567, 5.524, 0.0], [0.0, 0.0, 46.708]], "sites_fractional": [["Ga", 0.9997, 0.4994, 0.6009], ["Ga", 0.1641, 0.8339, 0.6006], ["Ga", 0.9988, 0.0033, 0.5981], ["Ga", 0.1635, 0.3332, 0.6011], ["Ga", 0.3319, 0.6634, 0.6017], ["Ga", 0.3315, 0.167, 0.6019], ["Ga", 0.4966, 0.4957, 0.5996], ["Ga", 0.6634, 0.8281, 0.6027], ["Ga", 0.496, 0.9982, 0.6017], ["Ga", 0.6683, 0.3356, 0.601], ["Ga", 0.8314, 0.6654, 0.6001], ["Ga", 0.8286, 0.1644, 0.5992], ["N", 0.1662, 0.6672, 0.5878], ["N", 0.3317, 0.0002, 0.5873], ["N", 0.1682, 0.1701, 0.5869], ["N", 0.3296, 0.4973, 0.5866], ["N", 0.4982, 0.8325, 0.5884], ["N", 0.4996, 0.3297, 0.5873], ["N", 0.6649, 0.6641, 0.5868], ["N", 0.827, 0.9961, 0.5867], ["N", 0.6617, 0.1652, 0.5873], ["N", 0.8346, 0.5004, 0.5868], ["N", 0.9978, 0.834, 0.5867], ["N", 0.9966, 0.3323, 0.5868], ["Ga", 0.1669, 0.6668, 0.5456], ["Ga", 0.3335, 0.0004, 0.5455], ["Ga", 0.168, 0.1681, 0.5451], ["Ga", 0.3326, 0.4996, 0.5452], ["Ga", 0.5, 0.8333, 0.546], ["Ga", 0.4999, 0.3324, 0.5454], ["Ga", 0.6666, 0.6668, 0.5453], ["Ga", 0.8315, 0.9988, 0.5451], ["Ga", 0.6654, 0.1664, 0.5454], ["Ga", 0.8337, 0.5, 0.5451], ["Ga", 0.9998, 0.8331, 0.545], ["Ga", 1.0, 0.3336, 0.5451], ["N", 0.0, 0.5, 0.5314], ["N", 0.1667, 0.8333, 0.5314], ["N", 0.0, 0.0, 0.5314], ["N", 0.1667, 0.3333, 0.5314], ["N", 0.3333, 0.6667, 0.5314], ["N", 0.3333, 0.1667, 0.5314], ["N", 0.5, 0.5, 0.5314], ["N", 0.6667, 0.8333, 0.5314], ["N", 0.5, 0.0, 0.5314], ["N", 0.6667, 0.3333, 0.5314], ["N", 0.8333, 0.6667, 0.5314], ["N", 0.8333, 0.1667, 0.5314], ["Ga", 0.0, 0.5, 0.4895], ["Ga", 0.1667, 0.8333, 0.4895], ["Ga", 0.0, 0.0, 0.4895], ["Ga", 0.1667, 0.3333, 0.4895], ["Ga", 0.3333, 0.6667, 0.4895], ["Ga", 0.3333, 0.1667, 0.4895], ["Ga", 0.5, 0.5, 0.4895], ["Ga", 0.6667, 0.8333, 0.4895], ["Ga", 0.5, 0.0, 0.4895], ["Ga", 0.6667, 0.3333, 0.4895], ["Ga", 0.8333, 0.6667, 0.4895], ["Ga", 0.8333, 0.1667, 0.4895], ["N", 0.1667, 0.6667, 0.4758], ["N", 0.3333, 1.0, 0.4758], ["N", 0.1667, 0.1667, 0.4758], ["N", 0.3333, 0.5, 0.4758], ["N", 0.5, 0.8333, 0.4758], ["N", 0.5, 0.3333, 0.4758], ["N", 0.6667, 0.6667, 0.4758], ["N", 0.8333, 1.0, 0.4758], ["N", 0.6667, 0.1667, 0.4758], ["N", 0.8333, 0.5, 0.4758], ["N", 0.0, 0.8333, 0.4758], ["N", 1.0, 0.3333, 0.4758], ["Ga", 0.1667, 0.6667, 0.4339], ["Ga", 0.3333, 1.0, 0.4339], ["Ga", 0.1667, 0.1667, 0.4339], ["Ga", 0.3333, 0.5, 0.4339], ["Ga", 0.5, 0.8333, 0.4339], ["Ga", 0.5, 0.3333, 0.4339], ["Ga", 0.6667, 0.6667, 0.4339], ["Ga", 0.8333, 1.0, 0.4339], ["Ga", 0.6667, 0.1667, 0.4339], ["Ga", 0.8333, 0.5, 0.4339], ["Ga", 0.0, 0.8333, 0.4339], ["Ga", 1.0, 0.3333, 0.4339], ["N", 0.0, 0.5, 0.4202], ["N", 0.1667, 0.8333, 0.4202], ["N", 0.0, 0.0, 0.4202], ["N", 0.1667, 0.3333, 0.4202], ["N", 0.3333, 0.6667, 0.4202], ["N", 0.3333, 0.1667, 0.4202], ["N", 0.5, 0.5, 0.4202], ["N", 0.6667, 0.8333, 0.4202], ["N", 0.5, 0.0, 0.4202], ["N", 0.6667, 0.3333, 0.4202], ["N", 0.8333, 0.6667, 0.4202], ["N", 0.8333, 0.1667, 0.4202], ["Ga", 0.0, 0.5, 0.3783], ["Ga", 0.1667, 0.8333, 0.3783], ["Ga", 0.0, 0.0, 0.3783], ["Ga", 0.1667, 0.3333, 0.3783], ["Ga", 0.3333, 0.6667, 0.3783], ["Ga", 0.3333, 0.1667, 0.3783], ["Ga", 0.5, 0.5, 0.3783], ["Ga", 0.6667, 0.8333, 0.3783], ["Ga", 0.5, 0.0, 0.3783], ["Ga", 0.6667, 0.3333, 0.3783], ["Ga", 0.8333, 0.6667, 0.3783], ["Ga", 0.8333, 0.1667, 0.3783], ["N", 0.1667, 0.6667, 0.3646], ["N", 0.3333, 1.0, 0.3646], ["N", 0.1667, 0.1667, 0.3646], ["N", 0.3333, 0.5, 0.3646], ["N", 0.5, 0.8333, 0.3646], ["N", 0.5, 0.3333, 0.3646], ["N", 0.6667, 0.6667, 0.3646], ["N", 0.8333, 1.0, 0.3646], ["N", 0.6667, 0.1667, 0.3646], ["N", 0.8333, 0.5, 0.3646], ["N", 0.0, 0.8333, 0.3646], ["N", 1.0, 0.3333, 0.3646], ["H", 0.3333, 1.0, 0.3427], ["H", 0.1667, 0.1667, 0.3427], ["H", 0.3333, 0.5, 0.3427], ["H", 0.5, 0.8333, 0.3427], ["H", 0.6667, 0.6667, 0.3427], ["H", 0.6667, 0.1667, 0.3427], ["H", 0.8333, 0.5, 0.3427], ["H", 0.0, 0.8333, 0.3427], ["H", 1.0, 0.3333, 0.3427], ["Ga", 0.0019, 0.5018, 0.9998], ["Ga", 0.1699, 0.8334, 0.9999], ["Ga", 0.9991, 0.9986, 0.9987], ["Ga", 0.1664, 0.3311, 0.9998], ["Ga", 0.335, 0.6678, 0.0022], ["Ga", 0.3347, 0.1696, 0.9986], ["Ga", 0.502, 0.5017, 0.9999], ["Ga", 0.6698, 0.8346, 0.002], ["Ga", 0.5039, 0.003, 0.9997], ["Ga", 0.6737, 0.3368, 0.9982], ["Ga", 0.8364, 0.6687, 0.0013], ["Ga", 0.8353, 0.1664, 0.9998], ["N", 0.1672, 0.6669, 0.0144], ["N", 0.3373, 0.0042, 0.013], ["N", 0.1668, 0.1645, 0.0131], ["N", 0.333, 0.4982, 0.0138], ["N", 0.5028, 0.8366, 0.0142], ["N", 0.5043, 0.3339, 0.0124], ["N", 0.6679, 0.6661, 0.0143], ["N", 0.8365, 0.002, 0.0143], ["N", 0.6701, 0.1693, 0.0132], ["N", 0.8363, 0.5019, 0.0138], ["N", 0.0039, 0.8361, 0.0134], ["N", 0.0017, 0.3346, 0.0131], ["Ga", 0.1661, 0.6666, 0.0558], ["Ga", 0.3341, 0.001, 0.055], ["Ga", 0.1666, 0.1659, 0.0551], ["Ga", 0.3331, 0.4992, 0.0555], ["Ga", 0.5005, 0.8344, 0.0559], ["Ga", 0.5008, 0.333, 0.0547], ["Ga", 0.6665, 0.6661, 0.0559], ["Ga", 0.8344, 0.0008, 0.0557], ["Ga", 0.6671, 0.1673, 0.0551], ["Ga", 0.8335, 0.4999, 0.0555], ["Ga", 0.0009, 0.8343, 0.0553], ["Ga", 0.0004, 0.3337, 0.0552], ["N", 0.0, 0.5, 0.0693], ["N", 0.1667, 0.8333, 0.0693], ["N", 0.0, 0.0, 0.0693], ["N", 0.1667, 0.3333, 0.0693], ["N", 0.3333, 0.6667, 0.0693], ["N", 0.3333, 0.1667, 0.0693], ["N", 0.5, 0.5, 0.0693], ["N", 0.6667, 0.8333, 0.0693], ["N", 0.5, 0.0, 0.0693], ["N", 0.6667, 0.3333, 0.0693], ["N", 0.8333, 0.6667, 0.0693], ["N", 0.8333, 0.1667, 0.0693], ["Ga", 0.0, 0.5, 0.1112], ["Ga", 0.1667, 0.8333, 0.1112], ["Ga", 0.0, 0.0, 0.1112], ["Ga", 0.1667, 0.3333, 0.1112], ["Ga", 0.3333, 0.6667, 0.1112], ["Ga", 0.3333, 0.1667, 0.1112], ["Ga", 0.5, 0.5, 0.1112], ["Ga", 0.6667, 0.8333, 0.1112], ["Ga", 0.5, 0.0, 0.1112], ["Ga", 0.6667, 0.3333, 0.1112], ["Ga", 0.8333, 0.6667, 0.1112], ["Ga", 0.8333, 0.1667, 0.1112], ["N", 0.1667, 0.6667, 0.1249], ["N", 0.3333, 1.0, 0.1249], ["N", 0.1667, 0.1667, 0.1249], ["N", 0.3333, 0.5, 0.1249], ["N", 0.5, 0.8333, 0.1249], ["N", 0.5, 0.3333, 0.1249], ["N", 0.6667, 0.6667, 0.1249], ["N", 0.8333, 1.0, 0.1249], ["N", 0.6667, 0.1667, 0.1249], ["N", 0.8333, 0.5, 0.1249], ["N", 0.0, 0.8333, 0.1249], ["N", 1.0, 0.3333, 0.1249], ["Ga", 0.1667, 0.6667, 0.1668], ["Ga", 0.3333, 1.0, 0.1668], ["Ga", 0.1667, 0.1667, 0.1668], ["Ga", 0.3333, 0.5, 0.1668], ["Ga", 0.5, 0.8333, 0.1668], ["Ga", 0.5, 0.3333, 0.1668], ["Ga", 0.6667, 0.6667, 0.1668], ["Ga", 0.8333, 1.0, 0.1668], ["Ga", 0.6667, 0.1667, 0.1668], ["Ga", 0.8333, 0.5, 0.1668], ["Ga", 0.0, 0.8333, 0.1668], ["Ga", 1.0, 0.3333, 0.1668], ["N", 0.0, 0.5, 0.1805], ["N", 0.1667, 0.8333, 0.1805], ["N", 0.0, 0.0, 0.1805], ["N", 0.1667, 0.3333, 0.1805], ["N", 0.3333, 0.6667, 0.1805], ["N", 0.3333, 0.1667, 0.1805], ["N", 0.5, 0.5, 0.1805], ["N", 0.6667, 0.8333, 0.1805], ["N", 0.5, 0.0, 0.1805], ["N", 0.6667, 0.3333, 0.1805], ["N", 0.8333, 0.6667, 0.1805], ["N", 0.8333, 0.1667, 0.1805], ["Ga", 0.0, 0.5, 0.2224], ["Ga", 0.1667, 0.8333, 0.2224], ["Ga", 0.0, 0.0, 0.2224], ["Ga", 0.1667, 0.3333, 0.2224], ["Ga", 0.3333, 0.6667, 0.2224], ["Ga", 0.3333, 0.1667, 0.2224], ["Ga", 0.5, 0.5, 0.2224], ["Ga", 0.6667, 0.8333, 0.2224], ["Ga", 0.5, 0.0, 0.2224], ["Ga", 0.6667, 0.3333, 0.2224], ["Ga", 0.8333, 0.6667, 0.2224], ["Ga", 0.8333, 0.1667, 0.2224], ["N", 0.1667, 0.6667, 0.2361], ["N", 0.3333, 1.0, 0.2361], ["N", 0.1667, 0.1667, 0.2361], ["N", 0.3333, 0.5, 0.2361], ["N", 0.5, 0.8333, 0.2361], ["N", 0.5, 0.3333, 0.2361], ["N", 0.6667, 0.6667, 0.2361], ["N", 0.8333, 1.0, 0.2361], ["N", 0.6667, 0.1667, 0.2361], ["N", 0.8333, 0.5, 0.2361], ["N", 0.0, 0.8333, 0.2361], ["N", 1.0, 0.3333, 0.2361], ["H", 0.3333, 1.0, 0.258], ["H", 0.1667, 0.1667, 0.258], ["H", 0.3333, 0.5, 0.258], ["H", 0.5, 0.8333, 0.258], ["H", 0.6667, 0.6667, 0.258], ["H", 0.6667, 0.1667, 0.258], ["H", 0.8333, 0.5, 0.258], ["H", 0.0, 0.8333, 0.258], ["H", 1.0, 0.3333, 0.258], ["Lu", 0.5105, 0.8332, 0.9359], ["Lu", 0.4817, 0.0683, 0.8312], ["O", 0.3414, 0.3141, 0.7217], ["O", 0.4401, 0.9458, 0.7878], ["O", 0.8942, 0.975, 0.906], ["O", 0.6406, 0.7571, 0.7057], ["O", 0.0076, 0.3812, 0.8087], ["O", 0.203, 0.8926, 0.755], ["O", 0.5103, 0.1593, 0.9153], ["O", 0.6242, 0.7669, 0.9102], ["Zr", 0.4545, 0.7581, 0.8348], ["Zr", 0.3386, 0.3614, 0.9351], ["O", 0.0779, 0.4783, 0.8691], ["O", 0.157, 0.302, 0.9601], ["O", 0.3117, 0.793, 0.7184], ["O", 0.0405, 0.5387, 0.6968], ["O", 0.2936, 0.0624, 0.8056], ["O", 0.3384, 0.6796, 0.9631], ["O", 0.8399, 0.3882, 0.7548], ["Zr", 0.9597, 0.1466, 0.6633], ["O", 0.4752, 0.21, 0.7538], ["Lu", 0.6087, 0.6287, 0.8813], ["O", 0.9466, 0.9655, 0.8041], ["O", 0.5701, 0.7277, 0.808], ["O", 0.622, 0.5164, 0.6907], ["O", 0.4835, 0.4797, 0.6381], ["Zr", 0.1411, 0.2618, 0.7338], ["O", 0.0772, 0.3021, 0.6934], ["O", 0.3064, 0.8523, 0.8411], ["Zr", 0.3265, 0.0031, 0.9375], ["Zr", 0.8523, 0.536, 0.9328], ["O", 0.3247, 0.6332, 0.6407], ["O", 0.7034, 0.3509, 0.6404], ["O", 0.1612, 0.906, 0.6944], ["O", 0.8403, 0.1638, 0.9601], ["O", 0.84, 0.6751, 0.9617], ["Lu", 0.0112, 0.1844, 0.8135], ["O", 0.5834, 0.953, 0.8498], ["O", 0.1613, 0.8538, 0.64], ["Zr", 0.7591, 0.008, 0.8768], ["O", 0.4585, 0.3876, 0.802], ["O", 0.1865, 0.3039, 0.7804], ["O", 0.0081, 0.5049, 0.6415], ["O", 0.21, 0.9658, 0.9034], ["Zr", 0.3288, 0.2127, 0.7804], ["O", 0.7567, 0.3596, 0.6965], ["O", 0.4809, 0.4868, 0.9609], ["Zr", 0.5244, 0.3334, 0.7163], ["O", 0.7618, 0.3701, 0.9038], ["O", 0.2803, 0.6558, 0.8099], ["O", 0.8823, 0.207, 0.9058], ["Zr", 0.9929, 0.1529, 0.9325], ["O", 0.0368, 0.7875, 0.8008], ["O", 0.5862, 0.9375, 0.7342], ["O", 0.9346, 0.7005, 0.7472], ["O", 0.1187, 0.6352, 0.7696], ["Zr", 0.7772, 0.9812, 0.7217], ["Lu", 0.4311, 0.9984, 0.7423], ["Lu", 0.9875, 0.8578, 0.6634], ["O", 0.9215, 0.984, 0.691], ["O", 0.0097, 0.5174, 0.96], ["Lu", 0.6612, 0.1734, 0.6666], ["O", 0.7516, 0.8176, 0.8565], ["O", 0.7766, 0.6422, 0.9085], ["O", 0.8952, 0.5397, 0.8325], ["Zr", 0.1738, 0.4962, 0.6668], ["O", 0.7162, 0.3509, 0.9592], ["O", 0.327, 0.1709, 0.9577], ["Zr", 0.236, 0.816, 0.7968], ["O", 0.1276, 0.3269, 0.6405], ["O", 0.1417, 0.0928, 0.7535], ["O", 0.3548, 0.5685, 0.6912], ["O", 0.1707, 0.2229, 0.905], ["O", 0.1179, 0.4308, 0.7408], ["O", 0.8497, 0.6646, 0.6397], ["Zr", 0.5298, 0.6258, 0.6648], ["Lu", 0.2241, 0.4152, 0.8739], ["O", 0.4859, 0.0091, 0.6423], ["Zr", 0.1851, 0.612, 0.9338], ["Lu", 0.1797, 0.0869, 0.8705], ["Zr", 0.758, 0.6699, 0.7213], ["O", 0.6473, 0.7938, 0.6415], ["O", 0.5142, 0.0127, 0.9593], ["Zr", 0.1864, 0.497, 0.7816], ["O", 0.322, 0.1518, 0.6416], ["O", 0.9091, 0.6827, 0.6938], ["Lu", 0.1622, 0.7835, 0.8787], ["O", 0.4759, 0.1354, 0.6966], ["O", 0.4163, 0.6027, 0.8616], ["Zr", 0.7118, 0.1928, 0.9308], ["O", 0.1631, 0.2402, 0.8445], ["O", 0.9682, 0.9859, 0.959], ["O", 0.6334, 0.0102, 0.9081], ["O", 0.6712, 0.8289, 0.9628], ["Zr", 0.8854, 0.7963, 0.8297], ["O", 0.3181, 0.795, 0.9125], ["O", 0.9227, 0.1617, 0.7423], ["Zr", 0.1086, 0.7368, 0.7208], ["Zr", 0.3232, 0.0082, 0.6638], ["Zr", 0.8551, 0.5132, 0.6652], ["Zr", 0.5604, 0.2879, 0.8832], ["Zr", 0.9, 0.3778, 0.8479], ["O", 0.2676, 0.4953, 0.9177], ["Zr", 0.9101, 0.3401, 0.7224], ["O", 0.4725, 0.4078, 0.8964], ["O", 0.667, 0.2607, 0.8496], ["O", 0.7985, 0.1416, 0.6942], ["Zr", 0.0127, 0.8994, 0.7675], ["O", 0.8149, 0.1551, 0.6388], ["O", 0.8684, 0.1597, 0.8473], ["Lu", 0.8995, 0.5551, 0.7855], ["O", 0.0336, 0.6345, 0.9108], ["O", 0.0449, 0.8699, 0.8573], ["O", 0.3961, 0.5802, 0.7634], ["O", 0.9975, 0.0213, 0.6373], ["Lu", 0.4403, 0.7074, 0.7267], ["O", 0.3922, 0.15, 0.8613], ["O", 0.6271, 0.5128, 0.7469], ["O", 0.1947, 0.8413, 0.9612], ["Zr", 0.5617, 0.5724, 0.7853], ["O", 0.762, 0.6418, 0.7998], ["O", 0.8287, 0.8567, 0.7467], ["Zr", 0.8026, 0.8092, 0.9353]]}, "definitions": "The barrier for holes is the channel's valence edge less the insulator's, and that for electrons is the insulator's conduction edge less the channel's. By our own rule, the glass's valence edge passes over one filled level for every 20 anions, which in oxides usually puts it 0.2 to 0.7 eV under the highest, and with nitrogen can put it further. Its conduction edge passes over up to as many empty levels that are spread over fewer than ten atoms.", "run_times": ["r²SCAN and HSE06 on the channel's crystal (4 atoms): 11 s on 16 vCPUs (Intel Xeon).", "melt, quench and vibrations of the glass with PET-MAD, 6 runs (97 atoms): 1,936 to 2,027 s each on 4 vCPUs (AMD EPYC).", "r²SCAN relaxation of the glass in the DFT code, 6 runs (97 atoms): 131 to 505 s each on 16 vCPUs (AMD EPYC, Intel Xeon).", "levels of the glass in the DFT code, once with HSE06 and twice with dielectric-dependent PBE0, 6 runs (97 atoms): 249 to 552 s each on 16 vCPUs (AMD EPYC, Intel Xeon).", "melt and quench of the insulator on the channel with PET-MAD, 10 runs (291 atoms): 719 to 1,577 s each on 16 vCPUs (AMD EPYC, Intel Xeon).", "r²SCAN relaxation of the stack in the DFT code, 10 runs (381 atoms): 461 to 874 s each on 16 vCPUs (AMD EPYC, Intel Xeon)."]}